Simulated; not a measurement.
{"formula": "BaHf2F10", "space_group": "C2/c", "property": "band gap under pressure", "method": {"name": "r²SCAN, from cells of slightly less and more volume with the shape and atoms relaxed, at 0 K", "program": "dft", "known_error": "In our tests of r²SCAN on nine mostly stiff crystals without moments, the gap's dE/d ln V was on average 1.0 eV from the measured one and its dE/dP 7 meV per GPa, though a soft crystal's error per GPa can be many times that."}, "notes": ["The slopes leave out spin–orbit coupling, which can change them.", "The remaining notes are on the crystal's structure and ground state.", "The gap of a halide in r²SCAN is typically 25 to 35% too narrow, by our tests."], "structure": {"cell": {"a": 6.039, "b": 15.633, "c": 8.733, "beta": 106.63}, "sites": [["Ba", "4e", 0, 0.0688, 0.25], ["Hf", "8f", 0.1879, 0.3439, 0.0978], ["F", "4e", 0, 0.2984, 0.25], ["F", "4e", 0, 0.7983, 0.25], ["F", "8f", 0.1117, 0.3597, 0.5625], ["F", "8f", 0.1492, 0.2071, 0.0698], ["F", "8f", 0.1943, 0.0563, -0.0003], ["F", "8f", 0.2401, 0.4319, 0.2667]], "relaxed_in": "r²SCAN", "starting_structure": "a guess, made by putting other elements into another crystal's structure, and relaxing or resizing it with learned potentials"}, "values": {"gap_slope_with_pressure_meV_per_GPa": 61.5, "gap_slope_with_log_volume_eV": -2.51, "least_direct_gap_slope_with_log_volume_eV": -2.86, "hydrostatic_bulk_modulus_GPa": 40.9}, "ground_state": {"method": "r²SCAN", "program": "dft", "energy_above_hull_meV_per_atom": 12, "band_gap_eV": 7.53, "band_gap_with_spin_orbit_eV": 7.5, "magnetic_order": "none"}, "notes_on_the_results": {"notes": ["With 2% less and more volume (steps of 0.02 in ln V), and the shape and atoms relaxed, the pressure changes by +0.85 and −0.79 GPa, which is a bulk modulus of 40.9 GPa. Each 1% of volume changes a by 0.40%, b by 0.40% and c by 0.17%, and the angles too.", "The r²SCAN gap changes by +52 meV when squeezed and by −49 meV when stretched, so dE/d ln V is −2.51 eV and dE/dP is 61.5 meV per GPa.", "The least direct gap changes by +59 meV when squeezed and by −55 meV when stretched, so its dE/d ln V is −2.86 eV and its dE/dP is 70.0 meV per GPa."]}, "run_times": {"this_property": ["r²SCAN relaxation in a fixed cell, 9 runs (26 atoms, 96 k-points): from 21 s to 52 s (both of those: 4 steps) on 16 vCPUs (AMD EPYC), summing to 4.8 min.", "r²SCAN single point with band energies, 3 runs (26 atoms, 24 k-points): from 12 s (bands at 34 k-points) to 20 s (bands at 33 k-points) on 16 vCPUs, summing to 44 s.", "Together these used 89 vCPU-minutes."]}}